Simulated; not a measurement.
{"what": "The passage of one Zr atom through monolayer 1H-MoS₂ with one S vacancy in the upper face.", "series": ["Metals through monolayer 1H-MoS₂ with one S vacancy in the upper face (the metal changes)", "Zr through openings in monolayer 1H-MoS₂ (the opening changes)", "Zr through sheets with one chalcogen vacancy in the upper face (the sheet changes)"], "method": "Plane-wave PAW DFT in our DFT code, with a smooth cutoff about 450 eV, Gaussian smearing of 0.01 eV, a dipole correction and a search for lower electronic states at each minimum and top. Structures, and every value that names no other method, are from r²SCAN+rVV10 on Γ alone, at its own lattice constant. The values of HSE06+rVV10, rev-vdW-DF2, RPBE are single points at those structures, and not their own minima or saddles. HSE06's rVV10 has our DFT code's own fitted damping. RPBE has no dispersion. Each value under energies includes the change that r²SCAN+rVV10 gave on a Γ-centred 3×3 k-mesh. The periodic cell is neutral, with one guest, and the sheet free-standing, with no substrate, metal film or field. Energies are static, with no zero-point or thermal terms, and with collinear spin and no spin–orbit coupling.", "search": "The learned potential PET-MAD-S 1.6 proposed the structures: it dropped the atom on up to ten spots of each face (or of one, where they're alike) and put it at 16 random places in the sheet, all within 2.4 Å of the defect's middle, and relaxed 12 ways through, of which 3 had their minima relaxed in DFT. The minima and tops given here were then relaxed in r²SCAN+rVV10, with every atom free and the cell fixed, the tops by a climbing elastic band. The atom was also dropped into the widest channel in r²SCAN+rVV10 itself. The path is the lowest over all those hops, which may be joined through copies by symmetry. Hops that looked far lower than the highest weren't climbed. No path was tried on which the atom stays behind in place of one of the sheet's, so a lower route may exist.", "lab_check": "The barriers are unchecked, as we found no measured one for a metal's passage through a known opening. Against related measurements, mostly on supported sheets or bulk crystals, r²SCAN+rVV10 missed two of our marks. Taking a top under the free atom's energy plus 0.3 eV as passable, it gave 4 of 5 reported outcomes (3 of them inferred with DFT's help), but not the only one that was blocked, Au at bilayer silica. For K on graphene it gave a binding 46% (0.46 eV) stronger, and a height just over 7% lower, than those on graphite, against marks of 25% and 7%. It met our marks on 6 bond lengths in graphene's holes (1.2% off on average; 4 are EXAFS fits of N-doped carbon powders) and on adatoms' sites and magnetism (5 of 6 right, but not Co's site).", "known_errors": "The search can miss a lower path or minimum. A second one, with other random starts and twice the effort, moved 5 of 58 random cases' barriers by over 0.1 eV: one down by 0.4 eV (53%), and four up by 8 to 14%. Another learned potential led DFT to a barrier over 0.1 eV lower in 2 of 27 (by 4 to 5%), and to such a deeper minimum in 1 of 28 (by 7% of its binding). Cells about twice as large moved 10 barriers by 0.05 eV on average (1.5% of their mean, but 45% of the smallest), and their binding energies by up to 7%, though the cases that depend most on the k-mesh weren't among them. In 4 cases VASP, on the same structures, differed by up to 0.02 eV in the barrier (at most 8%) and up to 0.13 eV in the binding energy (29% of that one).", "definitions": "A minimum counts if the guest has pulled none of the sheet's atoms from its place and lies within 3.2 Å of the defect's axis, or else only where no other was found. A landing is the lowest such one that an atom dropped from that side relaxed into, which can lie within the sheet, or at which the proposed paths stopped at over 2.1 Å from the middle on that side, if the way from there has the same top. A barrier is the path's top over that landing, so it leaves out the energy to get away again afterwards. The binding energy is the free atom's and the empty sheet's, less that of the deepest minimum that counts, which needn't lie on the path. A height is over the sheet's middle plane, as that lies about the atom. The solid metal is hcp Zr.", "empty_sheet": {"cell": "Mo27S53", "unstrained_lattice_constant_A": 3.172, "faces_are_alike": false, "widest_straight_channel_radius_to_the_nuclei_A": 1.76, "cell_moment_muB": {"r²SCAN+rVV10": 0.0, "HSE06+rVV10": 0.0, "rev-vdW-DF2": 0.0, "RPBE": 0.0}, "highest_filled_and_lowest_empty_level_from_the_upper_vacuum_eV": {"r²SCAN+rVV10": [-6.08, -4.83], "HSE06+rVV10": [-6.37, -4.65]}, "about": "This is the lowest form that was found from starts near the plain cut. One whose atoms have hopped to other sites could be lower.", "largest_move_as_the_opening_relaxed_A": 0.1}, "free_atom_moment_muB": {"r²SCAN+rVV10": 4.0, "HSE06+rVV10": 4.0, "rev-vdW-DF2": 2.0, "RPBE": 2.0}, "energies": {"barrier_from_above_eV": {"r²SCAN+rVV10": 5.41, "HSE06+rVV10": 5.54, "rev-vdW-DF2": 5.21, "RPBE": 5.02}, "barrier_from_below_eV": {"r²SCAN+rVV10": 2.34, "HSE06+rVV10": 2.45, "rev-vdW-DF2": 1.87, "RPBE": 1.94}, "binding_energy_eV": {"r²SCAN+rVV10": 6.73, "HSE06+rVV10": 7.24, "rev-vdW-DF2": 6.94, "RPBE": 5.99}, "top_over_the_free_atom_eV": {"r²SCAN+rVV10": -1.31, "HSE06+rVV10": -1.7, "rev-vdW-DF2": -1.74, "RPBE": -0.97}, "deepest_minimum_over_the_solid_metal_eV": {"r²SCAN+rVV10": -0.77}, "top_over_the_solid_metal_eV": {"r²SCAN+rVV10": 4.65}, "deepest_minimum_over_an_adatom_on_the_perfect_sheet_eV": {"r²SCAN+rVV10": -3.77, "HSE06+rVV10": -4.11, "rev-vdW-DF2": -3.54, "RPBE": -3.47}, "top_over_an_adatom_on_the_perfect_sheet_eV": {"r²SCAN+rVV10": 1.65, "HSE06+rVV10": 1.43, "rev-vdW-DF2": 1.67, "RPBE": 1.55}}, "agreement": {"barrier_from_above": "The 4 functionals span 0.52 eV (10% of r²SCAN+rVV10's value), and agree on the sign.", "binding_energy": "The 4 functionals span 1.25 eV (19% of r²SCAN+rVV10's value), and agree on the sign.", "top_over_the_free_atom": "The 4 functionals span 0.77 eV (59% of r²SCAN+rVV10's value), and agree on the sign."}, "rates": {"about": "log₁₀ of the passages a second of an atom at the upper landing, by Arrhenius's law with an assumed, and not calculated, attempt frequency of 10¹³ per second. It leaves out getting away on the far side, and the atom's leaving by easier ways.", "at_100_C": {"r²SCAN+rVV10": -60.1, "HSE06+rVV10": -61.8, "rev-vdW-DF2": -57.4, "RPBE": -54.8, "spread_in_decades": 7.0}, "at_400_C": {"r²SCAN+rVV10": -27.5, "HSE06+rVV10": -28.5, "rev-vdW-DF2": -26.0, "RPBE": -24.6, "spread_in_decades": 3.9}}, "landing_from_above": {"height_A": 2.03, "nearest_neighbours_A": {"Mo": [2.72, 2.73, 2.74]}, "guest_hirshfeld_moment_muB": 0.0, "guest_bader_charge_e": 1.37, "largest_move_of_a_sheet_atom_A": 0.13, "cell_moment_muB": {"r²SCAN+rVV10": 0.0, "HSE06+rVV10": 0.0, "rev-vdW-DF2": 0.0, "RPBE": 0.0}, "highest_filled_and_lowest_empty_level_from_the_upper_vacuum_eV": {"r²SCAN+rVV10": [-5.55, -4.04], "HSE06+rVV10": [-5.87, -3.9]}}, "landing_from_below": {"height_A": -3.14, "nearest_neighbours_A": {"S": [2.47, 2.48, 2.48], "Mo": [3.11]}, "guest_hirshfeld_moment_muB": 1.56, "guest_bader_charge_e": 1.4, "largest_move_of_a_sheet_atom_A": 0.09, "cell_moment_muB": {"r²SCAN+rVV10": 4.0, "HSE06+rVV10": 4.0, "rev-vdW-DF2": 4.0, "RPBE": 4.0}, "highest_filled_and_lowest_empty_level_from_the_upper_vacuum_eV": {"r²SCAN+rVV10": [-5.19, -4.62], "HSE06+rVV10": [-5.63, -4.49]}}, "top_of_the_path": {"height_A": -2.02, "nearest_neighbours_A": {"S": [2.33, 2.4, 2.41], "Mo": [2.65, 3.34, 3.4]}, "guest_hirshfeld_moment_muB": 0.01, "guest_bader_charge_e": 1.66, "sheet_bonds_opened": ["Mo–S from 2.37 to 4.30 Å", "Mo–S from 2.39 to 3.00 Å", "Mo–S from 2.43 to 3.39 Å"], "largest_move_of_a_sheet_atom_A": 1.07, "cell_moment_muB": {"r²SCAN+rVV10": 0.0, "HSE06+rVV10": 0.0, "rev-vdW-DF2": 0.0, "RPBE": 0.0}, "highest_filled_and_lowest_empty_level_from_the_upper_vacuum_eV": {"r²SCAN+rVV10": [-5.4, -4.79], "HSE06+rVV10": [-5.72, -4.65]}, "energy_of_bending_the_sheet_alone_eV": 7.2}, "path": {"about": "From above to below, in r²SCAN+rVV10, without the finer mesh. Energies count from the landing from above, and the images' include the smearing's entropy.", "steps": [{"minimum_eV": 0.0, "height_A": 2.03, "nearest_neighbours_A": {"Mo": [2.72, 2.73, 2.74]}}, {"hop": "climbed", "top_eV": 4.81, "images_height_A": [2.03, 1.87, 1.49, 1.33, 0.65, 0.27, -0.38, -0.25, -0.13], "images_eV": [0.0, 0.64, 2.9, 3.86, 4.81, 4.59, 4.18, 3.97, 3.06], "images_cell_moment_muB": [0.0, 0.0, 0.0, 0.0, 0.0, 0.0, 0.0, 0.0, 0.0]}, {"minimum_eV": 3.06, "height_A": -0.13, "nearest_neighbours_A": {"S": [2.47, 2.47, 2.48, 2.64], "Mo": [2.79, 3.07, 3.1, 3.12, 3.18, 3.31, 3.32]}}, {"hop": "climbed", "top_eV": 5.36, "images_height_A": [-0.13, -0.2, -0.54, -0.87, -1.39, -2.02, -2.29, -2.56], "images_eV": [3.06, 3.52, 4.19, 4.37, 5.15, 5.36, 4.55, 3.92], "images_cell_moment_muB": [0.0, 0.0, 0.0, 0.0, 0.0, 0.0, 2.0, 2.0]}, {"minimum_eV": 3.92, "height_A": -2.56, "nearest_neighbours_A": {"S": [2.3, 2.45, 2.45], "Mo": [2.68]}}, {"hop": "not climbed, as it looked far lower than the highest"}, {"minimum_eV": 3.05, "height_A": -3.14, "nearest_neighbours_A": {"S": [2.47, 2.48, 2.48], "Mo": [3.11]}}], "crosses_this_far_from_the_axis_A": 1.7, "higher_paths_tops_eV": [5.94, 5.97]}, "structures": {"about": "Cartesian positions in Å, from r²SCAN+rVV10, of the guest and of 24 of the sheet's atoms about its way.", "cell": [[14.276, 8.242, 0.0], [-14.276, 8.242, 0.0], [0.0, 0.0, 17.0]], "empty": ["Mo 3.14 -1.81 -0.03", "Mo 1.53 0.89 -0.08", "S 3.08 0.00 1.52", "S 3.16 0.02 -1.60", "S -4.75 2.74 1.57", "S -4.76 2.75 -1.54", "Mo -1.53 0.89 -0.08", "S 0.00 0.00 -1.65", "Mo -3.16 3.65 0.00", "S -1.54 2.67 1.52", "S -1.60 2.73 -1.60", "Mo 0.00 3.63 -0.03", "S 1.54 2.66 1.52", "S 1.60 2.73 -1.60", "Mo 3.16 3.65 0.00", "Mo -3.14 -1.81 -0.03", "S -1.54 -2.66 1.52", "S -1.56 -2.75 -1.60", "Mo 0.00 -1.77 -0.08", "S 1.54 -2.66 1.52", "S 1.56 -2.75 -1.60", "Mo -4.74 0.92 0.00", "S -3.08 0.00 1.52", "S -3.16 0.02 -1.60"], "landing_from_above": ["Zr -0.01 0.02 1.84", "Mo 3.17 -1.83 -0.06", "Mo 1.57 0.91 -0.21", "S 3.02 -0.01 1.49", "S 3.24 -0.04 -1.65", "S -4.73 2.73 1.57", "S -4.76 2.75 -1.54", "Mo -1.57 0.91 -0.21", "S 0.00 0.00 -1.78", "Mo -3.15 3.64 0.00", "S -1.50 2.62 1.50", "S -1.59 2.82 -1.65", "Mo 0.00 3.66 -0.06", "S 1.50 2.63 1.50", "S 1.59 2.82 -1.65", "Mo 3.15 3.64 0.00", "Mo -3.17 -1.83 -0.06", "S -1.52 -2.61 1.50", "S -1.65 -2.79 -1.64", "Mo 0.00 -1.80 -0.20", "S 1.52 -2.61 1.50", "S 1.65 -2.79 -1.64", "Mo -4.73 0.91 0.00", "S -3.02 -0.01 1.49", "S -3.24 -0.04 -1.65"], "landing_from_below": ["Zr -1.60 0.93 -3.22", "Mo 3.15 -1.82 -0.03", "Mo 1.59 0.94 -0.12", "S 3.08 0.01 1.52", "S 3.21 0.00 -1.60", "S -4.74 2.73 1.56", "S -4.77 2.76 -1.55", "Mo -1.58 0.91 -0.11", "S 0.03 -0.02 -1.62", "Mo -3.17 3.66 -0.01", "S -1.53 2.68 1.50", "S -1.58 2.82 -1.62", "Mo 0.03 3.66 -0.04", "S 1.55 2.68 1.52", "S 1.62 2.78 -1.62", "Mo 3.17 3.66 -0.01", "Mo -3.15 -1.86 -0.04", "S -1.55 -2.69 1.52", "S -1.60 -2.79 -1.62", "Mo -0.02 -1.84 -0.12", "S 1.53 -2.67 1.52", "S 1.60 -2.78 -1.60", "Mo -4.76 0.92 -0.01", "S -3.08 -0.02 1.50", "S -3.23 -0.04 -1.62"], "top_of_the_path": ["Zr -1.22 0.74 -2.02", "Mo 3.23 -1.86 -0.10", "Mo 1.65 0.74 -0.32", "S 3.06 -0.04 1.43", "S 3.42 -0.01 -1.67", "S -4.80 2.79 1.59", "S -4.90 2.88 -1.61", "Mo -2.29 1.04 0.38", "S 0.76 -0.46 -2.26", "Mo -3.29 3.76 0.00", "S -1.65 2.86 1.59", "S -1.73 3.07 -1.75", "Mo -0.04 3.63 -0.10", "S 1.46 2.51 1.36", "S 1.58 2.73 -1.69", "Mo 3.13 3.62 -0.03", "Mo -3.08 -1.82 0.00", "S -1.36 -2.68 1.37", "S -1.56 -2.77 -1.67", "Mo 0.19 -1.84 -0.31", "S 1.58 -2.65 1.43", "S 1.73 -2.96 -1.67", "Mo -4.88 1.10 -0.12", "S -2.70 -0.36 2.04", "S -3.45 -0.07 -1.63"]}, "run_times": ["relaxation with r²SCAN+rVV10 in our DFT code (3 atoms): 6 s on 8 vCPUs (AMD EPYC).", "starting structures, relaxed by the learned potential PET-MAD-S 1.6 (80 atoms): 50 s on 4 vCPUs (AMD EPYC).", "r²SCAN+rVV10 relaxations in our DFT code, with searches for lower electronic states, 25 runs (80 to 81 atoms): 90 to 1,038 s each on 16 vCPUs (AMD EPYC, Intel Xeon).", "a search for resting places and paths, by the learned potential PET-MAD-S 1.6 (81 atoms): 2,069 s on 8 vCPUs (AMD EPYC).", "r²SCAN+rVV10 climbing elastic band in our DFT code, with a search for lower electronic states at its top, 7 runs (81 atoms): 508 to 3,198 s each on 16 vCPUs (AMD EPYC).", "single points in our DFT code, with searches for lower electronic states, by r²SCAN+rVV10, rev-vdW-DF2, RPBE, 5 runs (1 to 81 atoms): 116 to 1,302 s each on 16 vCPUs (AMD EPYC).", "HSE06+rVV10 single point in our DFT code, started from r²SCAN+rVV10's, with searches for lower electronic states, 5 runs (1 to 81 atoms): 15 to 53 s each on one H200.", "single points in our DFT code, with searches for lower electronic states, by r²SCAN+rVV10 (80 atoms): 259 s on 16 vCPUs (AMD EPYC).", "r²SCAN+rVV10 single points of the free atom in our DFT code, from 2 starts of its spin, with searches for lower electronic states (1 atoms): 251 s on 8 vCPUs (Intel Xeon).", "rev-vdW-DF2 single points of the free atom in our DFT code, from 2 starts of its spin, with searches for lower electronic states (1 atoms): 97 s on 8 vCPUs (AMD EPYC).", "RPBE single points of the free atom in our DFT code, from 2 starts of its spin, with searches for lower electronic states (1 atoms): 145 s on 8 vCPUs (Intel Xeon).", "HSE06+rVV10 single points of the free atom in our DFT code, from 2 starts of its spin, with searches for lower electronic states (1 atoms): 185 s on 8 vCPUs (AMD EPYC).", "r²SCAN+rVV10 relaxation of the solid metal in our DFT code (2 atoms): 18 s on 8 vCPUs (Intel Xeon)."]}